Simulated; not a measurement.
{"step": "Rh(acac)2* → Rh(CH3C(O)CC(CH3)O)(acac)* + H*", "abbreviations": {"acac": "acetylacetonate, C5H7O2"}, "face": "RhAl(110)", "about": "Part of a network of reactions for the thermal atomic layer deposition of RhAl on itself. The slab was cut from the crystal at rev-vdW-DF2's lattice (a = 2.990 Å), and is 6.4 Å thick, with its lowest 50% of atoms held and Al and Rh outermost. In rev-vdW-DF2 it had the lowest surface energy of 8 endings of 5 low-index faces that aren't polar, each in its smallest cell, at chemical potentials midway between those of the film's equilibria with its two neighbouring solids. In rev-vdW-DF2's tests of this slab with Cl, CO and an adatom, a finer k-mesh than the energies' moved an energy of adsorption by up to 0.04 eV (2.3%), a wider cell (where the site was the same) by 0.009 eV (0.5%), and more held layers by 0.06 eV (3.7%), where the percentages are of those energies' mean size.", "method": "Plane-wave PAW DFT in our DFT code. rev-vdW-DF2 made the structures and vibrations, from starts that learned potentials proposed, and r²SCAN+rVV10, optB88-vdW and RPBE are single points on those structures. optB88-vdW is close kin to rev-vdW-DF2, so their agreement shows little, and RPBE has no dispersion, so it binds large fragments too weakly. A star marks what is adsorbed. Each fragment is alone in its cell on a clean face, where a film that grows is crowded and rough. Energies are electronic, with no zero-point energy unless they say so. The slab is Al56Rh56, with its lowest 56 atoms held, in a cell of 1.77 nm² by 27.5 Å, with a dipole correction. Its k-mesh is 2×2 shifted for structures and 2×2 shifted for energies, which are extrapolated from a Gaussian smearing of 0.2 eV. Each energy had a search for lower electronic states. rev-vdW-DF2's also tested for a magnet, and the other methods have spin only where it found one. Wavenumbers are with the slab held still, so by the reduced mass the stretch of a bond to one of its atoms is too low, by up to about half where that atom is much the lighter. Reactants and products are each at their lowest found, and apart, from runs that aren't among those timed here. Atoms count as bonded within 1.22 times the sum of their covalent radii plus 0.1 Å, and hollows of different stacking aren't told apart.", "search": "The learned potential PET-MAD began 18 scans and 40 guesses with the bonds half made, and refined the lowest, which it also tried at 24 other places. Another learned potential climbed from 32 copies of the lowest tops. A second search began from a low pose of Rh(acac)2* that DFT had relaxed. DFT tried 5 of the lowest paths, and a lower one may exist. Moves between sites and conformers are taken to be faster than the step. One calculator jumped between all these structures, which is the likely cause of any warning on its trajectory's energy.", "known_errors": ["Against 15 barriers of small molecules on Ru, Rh, Ir and NiAl, derived from measurements (three are those of functionals that match molecular beams, one of them RPBE), the mean absolute error was 0.41 eV (46% of the mean size) in rev-vdW-DF2, 0.50 (55%) in r²SCAN+rVV10, 0.35 (39%) in optB88-vdW and 0.16 (18%) in RPBE. On average rev-vdW-DF2 put the 7 from the gas 0.56 eV (77%) too low, the 5 splittings on the surface 0.29 eV (31%) too low and the 3 recombinations 0.28 eV (22%) too high. In rev-vdW-DF2, 29 differences between them of over 0.2 eV (0.87 on average) were 58% off, and 86% had the right sign. So rev-vdW-DF2 missed our pass mark (0.2 eV and 25%, with differences under 50% off and 85% right in sign). RPBE met it. Trends between faces are barely tested. No measured case had a halogen, a precursor or a large ligand, or was on Mo or a silicide.", "In all 26 whole reactions that were checked against tabulated enthalpies (of metal halides, carbonyls and RuO₄), all four methods put the way from the gaseous precursor to the film too far uphill, by a mean 1.6 to 1.9 eV a molecule (47% to 57% of the mean size). Their spread doesn't show this error, and how it's shared among the steps is unknown.", "A random 162 steps were searched again on PET-MAD alone, about three times as hard and from another seed. In rev-vdW-DF2 its top was over 0.1 eV lower (about 14% of a typical barrier) in 24, and that much higher in 11. Only 10 of the lower ones were converged saddles that lead to the products, and those were at most 0.5 eV lower.", "As a test of the program alone, VASP made r²SCAN+rVV10 single points on the same structures for 1099 steps of smaller fragments without spin. Its barriers differed from our DFT code's by a mean 0.004 eV (0.6% of their mean size), and by at most 0.03."], "outcome": "The top is a saddle that was converged on DFT's forces, with a negative curvature along its mode. DFT relaxations from its two sides gave the structures before and after it. Those could stop at 0.05 eV/Å, so either may be a shelf and no true minimum.", "top_above_the_reactants_eV": {"rev-vdW-DF2": 0.63, "r²SCAN+rVV10": 0.64, "optB88-vdW": 0.77, "RPBE": 1.12, "range": "0.49 eV, 62% of their mean size (0.14 eV without RPBE)"}, "reaction_energy_eV": {"rev-vdW-DF2": 0.03, "r²SCAN+rVV10": -0.04, "optB88-vdW": 0.15, "RPBE": -0.37, "range": "0.52 eV, 353% of their mean size (0.19 eV without RPBE)", "signs": "differ"}, "rates": {"about": "By transition-state theory, at kT/h over the highest in free energy of the top and the two sides, with no tunnelling, diffusion or count of equivalent paths. Where two fragments meet, a constant is per site, and is to be multiplied by both coverages. The adsorbate's atoms vibrate harmonically on a rigid slab, with imaginary modes and those under 50 cm⁻¹ raised to that, which understates the entropy of what is loosely bound.", "°C": [200, 300, 400], "forward": {"rev-vdW-DF2_zero_point_change_to_the_top_eV": -0.2, "rev-vdW-DF2_prefactor_over_the_top_at_300_°C_per_s": "4.2e+12", "log10_rate_constant_per_s": {"rev-vdW-DF2": [8.0, 8.9, 9.5], "r²SCAN+rVV10": [7.9, 8.8, 9.4], "optB88-vdW": [6.5, 7.6, 8.4], "RPBE": [2.8, 4.6, 5.8], "range": [5.2, 4.3, 3.7], "range_without_RPBE": [1.5, 1.3, 1.1]}}, "backward": {"rev-vdW-DF2_zero_point_change_to_the_top_eV": -0.08, "rev-vdW-DF2_prefactor_over_the_top_at_300_°C_per_s": "1.3e+12", "log10_rate_constant_per_s": {"rev-vdW-DF2": [6.6, 7.6, 8.3], "r²SCAN+rVV10": [5.6, 6.8, 7.7], "optB88-vdW": [6.4, 7.4, 8.2], "RPBE": [-2.9, -0.2, 1.6], "range": [9.5, 7.8, 6.7], "range_without_RPBE": [1.0, 0.8, 0.6]}}}, "in_rev-vdW-DF2": {"apart": {"Rh(acac)2*": "Rh to 2 Al and 2 Rh; O to 1 Al and 1 Rh (×2); O to 1 Al (×2)", "Rh(CH3C(O)CC(CH3)O)(acac)*": "Rh to 2 Al and 1 Rh; O to 1 Al (×2); O to 1 Al and 1 Rh; C to 1 Rh", "H*": "H to 1 Al and 2 Rh"}, "along_the_path": {"before": {"eV_against_the_top_on_the_structures_mesh": -0.44, "parting_C8–H9_Å": 1.16, "bonded": "Rh to 2 Al and 2 Rh; C to 1 Rh (×3); O to 2 Al; O to 1 Al (×2); O to 1 Al and 1 Rh"}, "top": {"eV_against_the_top_on_the_structures_mesh": 0.0, "parting_C8–H9_Å": 1.79, "bonded": "Rh to 2 Al and 2 Rh; C to 1 Rh (×3); O to 2 Al; O to 1 Al (×2); O to 1 Al and 1 Rh"}, "after": {"eV_against_the_top_on_the_structures_mesh": -0.01, "parting_C8–H9_Å": 2.02, "bonded": "Rh to 2 Al and 2 Rh; C to 1 Rh (×3); O to 2 Al; O to 1 Al (×2); O to 1 Al and 1 Rh"}}, "at_the_top": {"bonds_to_the_slab_Å": {"Rh1–Al(s)": [2.41, 2.54], "Rh1–Rh(s)": [2.78, 2.9], "C6–Rh(s)": [2.13], "O7–Al(s)": [1.92, 2.04], "C8–Rh(s)": [2.19], "C10–Rh(s)": [2.31], "O15–Al(s)": [1.82], "O21–Al(s)": [1.89], "O21–Rh(s)": [2.25], "O29–Al(s)": [1.92]}, "own_bonds_Å": {"C2–C6": 1.51, "C6–O7": 1.46, "Rh1–C8": 2.13, "C6–C8": 1.48, "Rh1–H9": 1.61, "C8–C10": 1.45, "C10–C11": 1.51, "C10–O15": 1.35, "Rh1–C20": 2.45, "C16–C20": 1.5, "C20–O21": 1.35, "Rh1–C22": 2.24, "C20–C22": 1.43, "C22–C24": 1.44, "C24–C25": 1.5, "C24–O29": 1.28}, "bader_charge_e": -3.48, "bader_charges_e": {"Rh1": -0.43, "C2": 0.03, "C6": 0.3, "O7": -1.35, "C8": -0.25, "C10": 0.56, "C11": 0.03, "O15": -1.3, "C16": 0.01, "C20": 0.53, "O21": -1.29, "C22": -0.08, "C24": 0.79, "C25": 0.01, "O29": -1.29}, "work_function_eV": {"clean": 5.02, "with_it": 4.18}, "d_band_centre_of_the_bonded_atoms_when_clean_eV": -1.62, "largest_move_of_a_slab_atom_Å": 0.33, "wavenumbers_cm-1": "351i 64 78 103 107 111 114 123 133 151 159 163 175 185 194 201 214 231 235 248 270 282 304 310 324 333 376 397 423 451 466 488 507 545 577 591 593 612 623 738 819 847 881 903 908 965 988 990 995 996 1005 1009 1053 1134 1165 1203 1213 1275 1286 1336 1337 1342 1342 1378 1394 1401 1405 1411 1417 1419 1429 1440 1466 1848 2780 2889 2904 2926 2941 2979 2985 3000 3019 3033 3034 3047 3083", "structure_Å": "Rh1 0.00 0.00 1.84; C2 1.47 3.75 2.92; H3 2.40 4.32 2.72; H4 1.64 3.13 3.82; H5 0.66 4.47 3.13; C6 1.12 2.86 1.76; O7 2.22 1.97 1.42; C8 -0.16 2.12 1.83; H9 0.01 0.93 3.15; C10 -1.42 2.77 2.13; C11 -2.40 2.16 3.10; H12 -2.11 2.48 4.12; H13 -3.42 2.53 2.91; H14 -2.40 1.06 3.06; O15 -1.55 4.11 2.03; C16 -0.78 -2.94 2.90; H17 -1.45 -3.27 2.08; H18 -1.34 -2.23 3.53; H19 -0.53 -3.84 3.50; C20 0.48 -2.34 2.37; O21 1.16 -3.07 1.46; C22 1.21 -1.37 3.12; H23 0.82 -1.11 4.11; C24 2.61 -1.10 2.93; C25 3.30 -0.14 3.85; H26 3.63 0.73 3.26; H27 4.20 -0.61 4.27; H28 2.65 0.21 4.66; O29 3.35 -1.64 2.04; Al(s) -1.55 -0.77 -0.03; Al(s) 1.21 0.95 -0.02; Rh(s) -1.36 1.81 0.03; Rh(s) 0.90 -1.62 -0.24; Rh(s) 0.85 3.72 -0.17; Al(s) 3.39 2.71 0.10; Al(s) -1.52 4.59 0.27; Al(s) 0.98 -4.29 0.03; Al(s) 3.45 -2.48 0.32"}}, "notes": ["Whatever has over nine atoms other than H is in a wider cell than the rest. Each energy is taken against its own cell's clean slab."], "run_times": ["a search for a fragment's poses with the learned potential PET-MAD (141 atoms): 1,115 s on 16 vCPUs (AMD EPYC).", "a search for a step's saddles with the learned potential PET-MAD, 2 runs (141 atoms): 2,227 to 5,273 s each on 16 vCPUs (AMD EPYC 9755, Intel Xeon).", "rev-vdW-DF2 search for a saddle and its ends in our DFT code, with the learned potential PET-MAD choosing the steps, 3 runs (141 atoms): 1,496 to 4,649 s each on 16 vCPUs (AMD EPYC, AMD EPYC 9755, Intel Xeon).", "rev-vdW-DF2 relaxation of a slab in our DFT code (112 atoms): 67 s on 16 vCPUs (AMD EPYC).", "rev-vdW-DF2 single point on a slab in our DFT code, with a search for lower electronic states, 3 runs (112 to 141 atoms): 45 to 1,235 s each on 16 vCPUs (AMD EPYC, AMD EPYC 9755).", "r²SCAN+rVV10 single point on a slab in our DFT code, with a search for lower electronic states, 2 runs (112 to 141 atoms): 139 to 805 s each on 16 vCPUs (AMD EPYC, AMD EPYC 9755).", "optB88-vdW single point on a slab in our DFT code, with a search for lower electronic states, 2 runs (112 to 141 atoms): 38 to 171 s each on 16 vCPUs (AMD EPYC, AMD EPYC 9755).", "RPBE single point on a slab in our DFT code, with a search for lower electronic states, 2 runs (112 to 141 atoms): 48 to 108 s each on 16 vCPUs (AMD EPYC, AMD EPYC 9755).", "searches for saddles and their ends with a learned potential, and not DFT (141 atoms): 25 s on one shared H100.", "rev-vdW-DF2 force constants of an adsorbate by finite differences in our DFT code, 5 runs (141 atoms): 2,352 to 3,025 s each on 16 vCPUs (AMD EPYC 9755)."]}